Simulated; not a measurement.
{"material": "amorphous Zr₀.₇Sc₀.₃O₁.₈₅ on 4H-SiC", "family": "amorphous insulators on GaN and silicon carbide", "design": {"channel": "4H-SiC", "host": "Zr", "guest": "Sc", "share": 0.3, "nitrogen": 0}, "what": "one periodic stack of amorphous Zr₀.₇Sc₀.₃O₁.₈₅ and 4H-SiC(0001), with two interfaces", "formula": "Sc10Zr23C120H24O73Si120", "method": "Quenched from the melt with the learned potential PET-MAD, and partly relaxed in r²SCAN with the channel's inner planes held. The barriers use this stack's line-up, HSE06 edges for the channel, and dielectric-dependent PBE0 edges for the vibrating glass. The channel is two mirrored halves, whose backs are capped with hydrogen and face each other across a gap.", "check_against_measurements": {"summary": "Barriers for holes were compared with 18 photoemission values from three groups, mostly of simple oxides on GaN. A change of insulator within one group's values was 0.63 eV off, against 1.03 eV for predicting no change, but among the metal oxides alone it was hardly better than predicting no change. Barriers for electrons failed the same check (1.6 eV off, no better than no change), and oxynitrides, the interface's own dipole and the other properties are unchecked.", "properties": {"barrier for holes": {"bar": "missed, with an error in a change of 0.63 eV, where 0.5 was allowed and predicting no change gives 1.03", "least_change_taken_as_resolved": "0.65 eV"}}, "failed": {"barrier for electrons": "an error in a change of 1.63 eV, against a bar of 0.50 and 1.60 for predicting no change"}}, "known_limit": "Against 12 measured cases on GaN and SiC, ten of this method's conduction edges were within about 0.8 eV, as often high as low. MgO's was about 3 eV too low, and that of an oxide of Al and Ti 1.5 eV too high. So a change in the barrier for electrons between insulators was no better than predicting none.", "caveats": ["By our own rule, a cell is partly crystallised if its cations' strongest Bragg peak is over half a perfect crystal's. Glassy ones have 0.15 to 0.4 of it, and some lie between.", "The hybrid's gaps of these glasses can miss those of real films by about 2 eV either way. Silica's is 9.9 eV against a measured 8.9 (Afanas'ev and Stesmans, 2000), and MgO's barriers on GaN are 2.3 eV for holes and 0.1 for electrons, against a measured 1.2 and 2.8 (Supardan and colleagues, 2019)."], "quench_ps": 13.8, "partly_crystallised": false, "strongest_bragg_peak_of_the_cations": 0.357, "barriers_ev": {"electrons": 0.498, "holes": 2.052}, "r2scan_gap_at_one_k_point_ev": 2.572, "largest_force_left_ev_angstrom": 0.059, "structure_from_learned_potential": {"lattice_angstrom": [[9.228, 5.328, 0.0], [-9.228, 5.328, 0.0], [0.0, 0.0, 43.675]], "sites_fractional": [["Si", 0.0023, 0.5043, 0.6262], ["Si", 0.1671, 0.8352, 0.6284], ["Si", 0.003, 0.0077, 0.628], ["Si", 0.1658, 0.3346, 0.6288], ["Si", 0.3342, 0.6706, 0.6267], ["Si", 0.3372, 0.1642, 0.629], ["Si", 0.4963, 0.5034, 0.6257], ["Si", 0.669, 0.8386, 0.6258], ["Si", 0.4986, 0.9983, 0.6286], ["Si", 0.6636, 0.3397, 0.6281], ["Si", 0.8319, 0.6707, 0.6278], ["Si", 0.8349, 0.1775, 0.6298], ["C", 0.1677, 0.6701, 0.6127], ["C", 0.334, 0.9988, 0.6132], ["C", 0.1712, 0.17, 0.6144], ["C", 0.3295, 0.5019, 0.613], ["C", 0.5013, 0.8358, 0.6127], ["C", 0.4982, 0.3354, 0.6133], ["C", 0.6663, 0.6697, 0.6124], ["C", 0.8359, 0.0086, 0.6139], ["C", 0.6646, 0.1702, 0.6151], ["C", 0.8331, 0.5033, 0.6136], ["C", 0.0004, 0.8377, 0.6142], ["C", 0.001, 0.3365, 0.6132], ["Si", 0.1669, 0.6673, 0.5697], ["Si", 0.3334, 0.9996, 0.5701], ["Si", 0.1677, 0.1671, 0.5705], ["Si", 0.3319, 0.4999, 0.5698], ["Si", 0.5, 0.8339, 0.5696], ["Si", 0.4995, 0.3331, 0.57], ["Si", 0.6668, 0.6672, 0.5695], ["Si", 0.8342, 0.0022, 0.5702], ["Si", 0.6662, 0.1672, 0.5707], ["Si", 0.833, 0.5004, 0.57], ["Si", 0.0003, 0.8343, 0.5704], ["Si", 0.0001, 0.3334, 0.57], ["C", 0.1667, 0.5, 0.5555], ["C", 0.3333, 0.8333, 0.5555], ["C", 0.1667, 1.0, 0.5555], ["C", 0.3333, 0.3333, 0.5555], ["C", 0.5, 0.6667, 0.5555], ["C", 0.5, 0.1667, 0.5555], ["C", 0.6667, 0.5, 0.5555], ["C", 0.8333, 0.8333, 0.5555], ["C", 0.6667, 1.0, 0.5555], ["C", 0.8333, 0.3333, 0.5555], ["C", 0.0, 0.6667, 0.5555], ["C", 0.0, 0.1667, 0.5555], ["Si", 0.1667, 0.5, 0.5122], ["Si", 0.3333, 0.8333, 0.5122], ["Si", 0.1667, 1.0, 0.5122], ["Si", 0.3333, 0.3333, 0.5122], ["Si", 0.5, 0.6667, 0.5122], ["Si", 0.5, 0.1667, 0.5122], ["Si", 0.6667, 0.5, 0.5122], ["Si", 0.8333, 0.8333, 0.5122], ["Si", 0.6667, 1.0, 0.5122], ["Si", 0.8333, 0.3333, 0.5122], ["Si", 0.0, 0.6667, 0.5122], ["Si", 0.0, 0.1667, 0.5122], ["C", 0.1667, 0.6667, 0.4977], ["C", 0.3333, 0.0, 0.4977], ["C", 0.1667, 0.1667, 0.4977], ["C", 0.3333, 0.5, 0.4977], ["C", 0.5, 0.8333, 0.4977], ["C", 0.5, 0.3333, 0.4977], ["C", 0.6667, 0.6667, 0.4977], ["C", 0.8333, 0.0, 0.4977], ["C", 0.6667, 0.1667, 0.4977], ["C", 0.8333, 0.5, 0.4977], ["C", 0.0, 0.8333, 0.4977], ["C", 0.0, 0.3333, 0.4977], ["Si", 0.1667, 0.6667, 0.4545], ["Si", 0.3333, 0.0, 0.4545], ["Si", 0.1667, 0.1667, 0.4545], ["Si", 0.3333, 0.5, 0.4545], ["Si", 0.5, 0.8333, 0.4545], ["Si", 0.5, 0.3333, 0.4545], ["Si", 0.6667, 0.6667, 0.4545], ["Si", 0.8333, 0.0, 0.4545], ["Si", 0.6667, 0.1667, 0.4545], ["Si", 0.8333, 0.5, 0.4545], ["Si", 0.0, 0.8333, 0.4545], ["Si", 0.0, 0.3333, 0.4545], ["C", 1.0, 0.5, 0.4402], ["C", 0.1667, 0.8333, 0.4402], ["C", 0.0, 0.0, 0.4402], ["C", 0.1667, 0.3333, 0.4402], ["C", 0.3333, 0.6667, 0.4402], ["C", 0.3333, 0.1667, 0.4402], ["C", 0.5, 0.5, 0.4402], ["C", 0.6667, 0.8333, 0.4402], ["C", 0.5, 1.0, 0.4402], ["C", 0.6667, 0.3333, 0.4402], ["C", 0.8333, 0.6667, 0.4402], ["C", 0.8333, 0.1667, 0.4402], ["Si", 1.0, 0.5, 0.3969], ["Si", 0.1667, 0.8333, 0.3969], ["Si", 0.0, 0.0, 0.3969], ["Si", 0.1667, 0.3333, 0.3969], ["Si", 0.3333, 0.6667, 0.3969], ["Si", 0.3333, 0.1667, 0.3969], ["Si", 0.5, 0.5, 0.3969], ["Si", 0.6667, 0.8333, 0.3969], ["Si", 0.5, 1.0, 0.3969], ["Si", 0.6667, 0.3333, 0.3969], ["Si", 0.8333, 0.6667, 0.3969], ["Si", 0.8333, 0.1667, 0.3969], ["C", 0.1667, 0.6667, 0.3824], ["C", 0.3333, 0.0, 0.3824], ["C", 0.1667, 0.1667, 0.3824], ["C", 0.3333, 0.5, 0.3824], ["C", 0.5, 0.8333, 0.3824], ["C", 0.5, 0.3333, 0.3824], ["C", 0.6667, 0.6667, 0.3824], ["C", 0.8333, 0.0, 0.3824], ["C", 0.6667, 0.1667, 0.3824], ["C", 0.8333, 0.5, 0.3824], ["C", 0.0, 0.8333, 0.3824], ["C", 0.0, 0.3333, 0.3824], ["H", 0.1667, 0.6667, 0.3579], ["H", 0.3333, 0.0, 0.3579], ["H", 0.1667, 0.1667, 0.3579], ["H", 0.3333, 0.5, 0.3579], ["H", 0.5, 0.8333, 0.3579], ["H", 0.5, 0.3333, 0.3579], ["H", 0.6667, 0.6667, 0.3579], ["H", 0.8333, 0.0, 0.3579], ["H", 0.6667, 0.1667, 0.3579], ["H", 0.8333, 0.5, 0.3579], ["H", 0.0, 0.8333, 0.3579], ["H", 0.0, 0.3333, 0.3579], ["Si", 0.9984, 0.4957, 0.0008], ["Si", 0.1621, 0.8323, 0.9993], ["Si", 0.0014, 0.0044, 0.0001], ["Si", 0.1712, 0.3379, 0.9992], ["Si", 0.3344, 0.6688, 0.9983], ["Si", 0.334, 0.1676, 0.9989], ["Si", 0.5033, 0.5034, 0.9986], ["Si", 0.669, 0.8364, 0.0002], ["Si", 0.4943, 0.9981, 0.0006], ["Si", 0.6673, 0.3339, 0.0001], ["Si", 0.8343, 0.6669, 0.0012], ["Si", 0.8379, 0.1672, 0.0007], ["C", 0.1666, 0.6666, 0.0134], ["C", 0.3294, 0.9996, 0.0143], ["C", 0.169, 0.17, 0.0137], ["C", 0.3369, 0.5039, 0.0132], ["C", 0.4993, 0.8336, 0.0141], ["C", 0.5008, 0.335, 0.0135], ["C", 0.6675, 0.6679, 0.0142], ["C", 0.8349, 0.0011, 0.015], ["C", 0.6666, 0.1661, 0.0135], ["C", 0.833, 0.4991, 0.0148], ["C", 0.9991, 0.8357, 0.0145], ["C", 0.0033, 0.3334, 0.015], ["Si", 0.1671, 0.6668, 0.0571], ["Si", 0.3323, 0.9999, 0.0575], ["Si", 0.1672, 0.1674, 0.0573], ["Si", 0.3341, 0.5009, 0.0571], ["Si", 0.4995, 0.833, 0.0574], ["Si", 0.5, 0.3338, 0.0572], ["Si", 0.6665, 0.6667, 0.0575], ["Si", 0.8337, 0.0001, 0.0579], ["Si", 0.6666, 0.1666, 0.0574], ["Si", 0.8331, 0.4997, 0.0579], ["Si", 0.0, 0.834, 0.0577], ["Si", 0.001, 0.3333, 0.0579], ["C", 0.1667, 0.5, 0.0719], ["C", 0.3333, 0.8333, 0.0719], ["C", 0.1667, 1.0, 0.0719], ["C", 0.3333, 0.3333, 0.0719], ["C", 0.5, 0.6667, 0.0719], ["C", 0.5, 0.1667, 0.0719], ["C", 0.6667, 0.5, 0.0719], ["C", 0.8333, 0.8333, 0.0719], ["C", 0.6667, 1.0, 0.0719], ["C", 0.8333, 0.3333, 0.0719], ["C", 0.0, 0.6667, 0.0719], ["C", 0.0, 0.1667, 0.0719], ["Si", 0.1667, 0.5, 0.1153], ["Si", 0.3333, 0.8333, 0.1153], ["Si", 0.1667, 1.0, 0.1153], ["Si", 0.3333, 0.3333, 0.1153], ["Si", 0.5, 0.6667, 0.1153], ["Si", 0.5, 0.1667, 0.1153], ["Si", 0.6667, 0.5, 0.1153], ["Si", 0.8333, 0.8333, 0.1153], ["Si", 0.6667, 1.0, 0.1153], ["Si", 0.8333, 0.3333, 0.1153], ["Si", 0.0, 0.6667, 0.1153], ["Si", 0.0, 0.1667, 0.1153], ["C", 0.1667, 0.6667, 0.1297], ["C", 0.3333, 0.0, 0.1297], ["C", 0.1667, 0.1667, 0.1297], ["C", 0.3333, 0.5, 0.1297], ["C", 0.5, 0.8333, 0.1297], ["C", 0.5, 0.3333, 0.1297], ["C", 0.6667, 0.6667, 0.1297], ["C", 0.8333, 0.0, 0.1297], ["C", 0.6667, 0.1667, 0.1297], ["C", 0.8333, 0.5, 0.1297], ["C", 0.0, 0.8333, 0.1297], ["C", 0.0, 0.3333, 0.1297], ["Si", 0.1667, 0.6667, 0.173], ["Si", 0.3333, 0.0, 0.173], ["Si", 0.1667, 0.1667, 0.173], ["Si", 0.3333, 0.5, 0.173], ["Si", 0.5, 0.8333, 0.173], ["Si", 0.5, 0.3333, 0.173], ["Si", 0.6667, 0.6667, 0.173], ["Si", 0.8333, 0.0, 0.173], ["Si", 0.6667, 0.1667, 0.173], ["Si", 0.8333, 0.5, 0.173], ["Si", 0.0, 0.8333, 0.173], ["Si", 0.0, 0.3333, 0.173], ["C", 1.0, 0.5, 0.1872], ["C", 0.1667, 0.8333, 0.1872], ["C", 0.0, 0.0, 0.1872], ["C", 0.1667, 0.3333, 0.1872], ["C", 0.3333, 0.6667, 0.1872], ["C", 0.3333, 0.1667, 0.1872], ["C", 0.5, 0.5, 0.1872], ["C", 0.6667, 0.8333, 0.1872], ["C", 0.5, 1.0, 0.1872], ["C", 0.6667, 0.3333, 0.1872], ["C", 0.8333, 0.6667, 0.1872], ["C", 0.8333, 0.1667, 0.1872], ["Si", 1.0, 0.5, 0.2306], ["Si", 0.1667, 0.8333, 0.2306], ["Si", 0.0, 0.0, 0.2306], ["Si", 0.1667, 0.3333, 0.2306], ["Si", 0.3333, 0.6667, 0.2306], ["Si", 0.3333, 0.1667, 0.2306], ["Si", 0.5, 0.5, 0.2306], ["Si", 0.6667, 0.8333, 0.2306], ["Si", 0.5, 1.0, 0.2306], ["Si", 0.6667, 0.3333, 0.2306], ["Si", 0.8333, 0.6667, 0.2306], ["Si", 0.8333, 0.1667, 0.2306], ["C", 0.1667, 0.6667, 0.245], ["C", 0.3333, 0.0, 0.245], ["C", 0.1667, 0.1667, 0.245], ["C", 0.3333, 0.5, 0.245], ["C", 0.5, 0.8333, 0.245], ["C", 0.5, 0.3333, 0.245], ["C", 0.6667, 0.6667, 0.245], ["C", 0.8333, 0.0, 0.245], ["C", 0.6667, 0.1667, 0.245], ["C", 0.8333, 0.5, 0.245], ["C", 0.0, 0.8333, 0.245], ["C", 0.0, 0.3333, 0.245], ["H", 0.1667, 0.6667, 0.2695], ["H", 0.3333, 0.0, 0.2695], ["H", 0.1667, 0.1667, 0.2695], ["H", 0.3333, 0.5, 0.2695], ["H", 0.5, 0.8333, 0.2695], ["H", 0.5, 0.3333, 0.2695], ["H", 0.6667, 0.6667, 0.2695], ["H", 0.8333, 0.0, 0.2695], ["H", 0.6667, 0.1667, 0.2695], ["H", 0.8333, 0.5, 0.2695], ["H", 0.0, 0.8333, 0.2695], ["H", 0.0, 0.3333, 0.2695], ["O", 0.4369, 0.187, 0.7748], ["O", 0.1877, 0.555, 0.9063], ["Sc", 0.7452, 0.1058, 0.742], ["Zr", 0.4308, 0.0721, 0.7014], ["O", 0.6976, 0.8579, 0.8393], ["Zr", 0.5254, 0.3757, 0.8631], ["O", 0.5131, 0.5106, 0.9605], ["O", 0.784, 0.7231, 0.9094], ["O", 0.3639, 0.7103, 0.7993], ["O", 0.9921, 0.6032, 0.8423], ["O", 0.9268, 0.2912, 0.7247], ["O", 0.738, 0.4865, 0.7217], ["O", 0.1702, 0.0539, 0.7877], ["O", 0.8452, 0.2093, 0.6672], ["Zr", 0.8364, 0.3767, 0.6947], ["O", 0.9867, 0.4784, 0.9637], ["O", 0.6728, 0.8447, 0.6637], ["O", 0.6635, 0.3584, 0.6664], ["O", 0.6465, 0.2115, 0.7201], ["O", 0.9592, 0.2691, 0.9059], ["Zr", 0.374, 0.0931, 0.8162], ["Sc", 0.5593, 0.8899, 0.9354], ["O", 0.0786, 0.7747, 0.904], ["Zr", 0.2875, 0.2446, 0.7548], ["Zr", 0.0753, 0.1924, 0.9266], ["O", 0.5248, 0.0161, 0.8133], ["O", 0.0054, 0.5653, 0.7205], ["O", 0.2181, 0.3676, 0.732], ["Sc", 0.6336, 0.696, 0.8755], ["O", 0.2445, 0.8918, 0.8353], ["Zr", 0.6854, 0.525, 0.93], ["O", 0.3432, 0.1675, 0.9615], ["O", 0.6313, 0.6897, 0.7114], ["O", 0.4743, 0.9888, 0.9632], ["O", 0.8218, 0.6794, 0.6652], ["Zr", 0.0934, 0.8986, 0.7544], ["Zr", 0.238, 0.3604, 0.8346], ["O", 0.1161, 0.0896, 0.73], ["O", 0.7685, 0.0395, 0.7894], ["O", 0.5976, 0.3255, 0.9051], ["Zr", 0.8434, 0.8486, 0.6917], ["O", 0.9694, 0.87, 0.8445], ["Sc", 0.9713, 0.843, 0.9342], ["Sc", 0.1774, 0.6779, 0.8168], ["O", 0.3278, 0.6655, 0.7233], ["O", 0.4314, 0.2579, 0.7185], ["Zr", 0.0448, 0.2088, 0.7033], ["O", 0.291, 0.3794, 0.7905], ["Zr", 0.3312, 0.5631, 0.762], ["Zr", 0.1485, 0.9301, 0.8743], ["O", 0.316, 0.2064, 0.8459], ["O", 0.4991, 0.7357, 0.9042], ["Zr", 0.4659, 0.1379, 0.9296], ["Zr", 0.5597, 0.4589, 0.6991], ["Sc", 0.8674, 0.6688, 0.8222], ["O", 0.0386, 0.179, 0.8345], ["Zr", 0.3533, 0.5289, 0.9238], ["O", 0.0059, 0.0144, 0.9623], ["Sc", 0.1699, 0.6759, 0.6915], ["O", 0.1701, 0.503, 0.8433], ["O", 0.8356, 0.6631, 0.9636], ["O", 0.5261, 0.5119, 0.9026], ["O", 0.7801, 0.2999, 0.7746], ["O", 0.7675, 0.5355, 0.7817], ["O", 0.124, 0.5119, 0.7793], ["O", 0.9975, 0.0157, 0.6663], ["O", 0.155, 0.323, 0.6662], ["O", 0.6723, 0.8461, 0.9632], ["O", 0.4969, 0.9812, 0.6668], ["Sc", 0.721, 0.2074, 0.817], ["O", 0.7058, 0.5686, 0.852], ["O", 0.67, 0.3352, 0.9617], ["O", 0.8912, 0.4895, 0.9107], ["O", 0.5441, 0.948, 0.7257], ["O", 0.006, 0.5113, 0.6642], ["O", 0.2479, 0.329, 0.9036], ["O", 0.8547, 0.1746, 0.9635], ["O", 0.0582, 0.7208, 0.7825], ["O", 0.2586, 0.927, 0.7275], ["O", 0.5079, 0.4721, 0.7493], ["O", 0.5681, 0.7276, 0.7699], ["O", 0.1401, 0.8195, 0.962], ["Zr", 0.9109, 0.9876, 0.8187], ["Zr", 0.9994, 0.4562, 0.8719], ["O", 0.0561, 0.0165, 0.9036], ["O", 0.4856, 0.5046, 0.6627], ["O", 0.3563, 0.1476, 0.6656], ["O", 0.4394, 0.5025, 0.8496], ["Zr", 0.574, 0.8604, 0.8047], ["Sc", 0.6185, 0.3352, 0.756], ["Sc", 0.1092, 0.642, 0.9345], ["O", 0.8383, 0.0142, 0.7163], ["O", 0.3351, 0.6717, 0.9599], ["O", 0.6375, 0.0972, 0.9181], ["O", 0.3442, 0.0434, 0.8953], ["Zr", 0.9535, 0.5098, 0.7632], ["O", 0.8427, 0.2902, 0.8518], ["O", 0.3385, 0.6822, 0.6647], ["O", 0.1698, 0.8264, 0.6657], ["Zr", 0.7143, 0.6692, 0.7563], ["Zr", 0.5106, 0.7952, 0.6972], ["Zr", 0.8128, 0.2881, 0.9315], ["O", 0.9067, 0.7857, 0.7299], ["O", 0.1836, 0.3472, 0.9614], ["O", 0.8598, 0.819, 0.7877], ["O", 0.5761, 0.268, 0.8311]]}, "structure_after_r2scan": {"lattice_angstrom": [[9.228, 5.328, 0.0], [-9.228, 5.328, 0.0], [0.0, 0.0, 43.675]], "sites_fractional": [["Si", 0.0017, 0.5029, 0.6265], ["Si", 0.1706, 0.8358, 0.629], ["Si", 0.0024, 0.0043, 0.6285], ["Si", 0.1648, 0.3318, 0.6295], ["Si", 0.3326, 0.6684, 0.6268], ["Si", 0.3406, 0.1692, 0.6289], ["Si", 0.4987, 0.5032, 0.6268], ["Si", 0.6679, 0.8358, 0.6262], ["Si", 0.5007, 0.9992, 0.6273], ["Si", 0.6658, 0.3372, 0.6262], ["Si", 0.8345, 0.6701, 0.627], ["Si", 0.8352, 0.1746, 0.6291], ["C", 0.1673, 0.6693, 0.613], ["C", 0.3353, 0.0016, 0.6137], ["C", 0.171, 0.1684, 0.6148], ["C", 0.3306, 0.5001, 0.6138], ["C", 0.5006, 0.8338, 0.6127], ["C", 0.5004, 0.337, 0.6127], ["C", 0.6669, 0.6684, 0.6126], ["C", 0.8355, 0.0056, 0.6142], ["C", 0.6667, 0.1688, 0.6138], ["C", 0.8344, 0.5026, 0.6129], ["C", 0.0034, 0.8374, 0.6141], ["C", 0.0019, 0.3358, 0.6134], ["Si", 0.1667, 0.6671, 0.5698], ["Si", 0.3332, 0.0002, 0.5702], ["Si", 0.1676, 0.1668, 0.5707], ["Si", 0.3321, 0.4995, 0.5702], ["Si", 0.4999, 0.8332, 0.5696], ["Si", 0.4997, 0.3337, 0.5697], ["Si", 0.6665, 0.6666, 0.5696], ["Si", 0.8339, 0.0015, 0.5703], ["Si", 0.6667, 0.1668, 0.5701], ["Si", 0.8335, 0.5005, 0.5697], ["Si", 0.0011, 0.8344, 0.5704], ["Si", 0.0005, 0.3335, 0.5702], ["C", 0.1667, 0.5, 0.5555], ["C", 0.3333, 0.8333, 0.5555], ["C", 0.1667, 1.0, 0.5555], ["C", 0.3333, 0.3333, 0.5555], ["C", 0.5, 0.6667, 0.5555], ["C", 0.5, 0.1667, 0.5555], ["C", 0.6667, 0.5, 0.5555], ["C", 0.8333, 0.8333, 0.5555], ["C", 0.6667, 1.0, 0.5555], ["C", 0.8333, 0.3333, 0.5555], ["C", 0.0, 0.6667, 0.5555], ["C", 0.0, 0.1667, 0.5555], ["Si", 0.1667, 0.5, 0.5122], ["Si", 0.3333, 0.8333, 0.5122], ["Si", 0.1667, 1.0, 0.5122], ["Si", 0.3333, 0.3333, 0.5122], ["Si", 0.5, 0.6667, 0.5122], ["Si", 0.5, 0.1667, 0.5122], ["Si", 0.6667, 0.5, 0.5122], ["Si", 0.8333, 0.8333, 0.5122], ["Si", 0.6667, 1.0, 0.5122], ["Si", 0.8333, 0.3333, 0.5122], ["Si", 0.0, 0.6667, 0.5122], ["Si", 0.0, 0.1667, 0.5122], ["C", 0.1667, 0.6667, 0.4977], ["C", 0.3333, 0.0, 0.4977], ["C", 0.1667, 0.1667, 0.4977], ["C", 0.3333, 0.5, 0.4977], ["C", 0.5, 0.8333, 0.4977], ["C", 0.5, 0.3333, 0.4977], ["C", 0.6667, 0.6667, 0.4977], ["C", 0.8333, 0.0, 0.4977], ["C", 0.6667, 0.1667, 0.4977], ["C", 0.8333, 0.5, 0.4977], ["C", 0.0, 0.8333, 0.4977], ["C", 0.0, 0.3333, 0.4977], ["Si", 0.1667, 0.6667, 0.4545], ["Si", 0.3333, 0.0, 0.4545], ["Si", 0.1667, 0.1667, 0.4545], ["Si", 0.3333, 0.5, 0.4545], ["Si", 0.5, 0.8333, 0.4545], ["Si", 0.5, 0.3333, 0.4545], ["Si", 0.6667, 0.6667, 0.4545], ["Si", 0.8333, 0.0, 0.4545], ["Si", 0.6667, 0.1667, 0.4545], ["Si", 0.8333, 0.5, 0.4545], ["Si", 0.0, 0.8333, 0.4545], ["Si", 0.0, 0.3333, 0.4545], ["C", 1.0, 0.5, 0.4402], ["C", 0.1667, 0.8333, 0.4402], ["C", 0.0, 0.0, 0.4402], ["C", 0.1667, 0.3333, 0.4402], ["C", 0.3333, 0.6667, 0.4402], ["C", 0.3333, 0.1667, 0.4402], ["C", 0.5, 0.5, 0.4402], ["C", 0.6667, 0.8333, 0.4402], ["C", 0.5, 1.0, 0.4402], ["C", 0.6667, 0.3333, 0.4402], ["C", 0.8333, 0.6667, 0.4402], ["C", 0.8333, 0.1667, 0.4402], ["Si", 1.0, 0.5, 0.3969], ["Si", 0.1667, 0.8333, 0.3969], ["Si", 0.0, 0.0, 0.3969], ["Si", 0.1667, 0.3333, 0.3969], ["Si", 0.3333, 0.6667, 0.3969], ["Si", 0.3333, 0.1667, 0.3969], ["Si", 0.5, 0.5, 0.3969], ["Si", 0.6667, 0.8333, 0.3969], ["Si", 0.5, 1.0, 0.3969], ["Si", 0.6667, 0.3333, 0.3969], ["Si", 0.8333, 0.6667, 0.3969], ["Si", 0.8333, 0.1667, 0.3969], ["C", 0.1667, 0.6667, 0.3824], ["C", 0.3333, 0.0, 0.3824], ["C", 0.1667, 0.1667, 0.3824], ["C", 0.3333, 0.5, 0.3824], ["C", 0.5, 0.8333, 0.3824], ["C", 0.5, 0.3333, 0.3824], ["C", 0.6667, 0.6667, 0.3824], ["C", 0.8333, 0.0, 0.3824], ["C", 0.6667, 0.1667, 0.3824], ["C", 0.8333, 0.5, 0.3824], ["C", 0.0, 0.8333, 0.3824], ["C", 0.0, 0.3333, 0.3824], ["H", 0.1667, 0.6667, 0.3579], ["H", 0.3333, 0.0, 0.3579], ["H", 0.1667, 0.1667, 0.3579], ["H", 0.3333, 0.5, 0.3579], ["H", 0.5, 0.8333, 0.3579], ["H", 0.5, 0.3333, 0.3579], ["H", 0.6667, 0.6667, 0.3579], ["H", 0.8333, 0.0, 0.3579], ["H", 0.6667, 0.1667, 0.3579], ["H", 0.8333, 0.5, 0.3579], ["H", 0.0, 0.8333, 0.3579], ["H", 0.0, 0.3333, 0.3579], ["Si", 0.9955, 0.492, 0.0004], ["Si", 0.1589, 0.8267, 0.9983], ["Si", 0.9993, 0.9993, 0.0002], ["Si", 0.1685, 0.3337, 0.9991], ["Si", 0.3334, 0.6647, 0.9981], ["Si", 0.332, 0.1637, 0.9993], ["Si", 0.5003, 0.4991, 0.9992], ["Si", 0.6677, 0.8334, 0.9999], ["Si", 0.4912, 0.9927, 0.001], ["Si", 0.665, 0.33, 0.0006], ["Si", 0.8308, 0.662, 0.0009], ["Si", 0.8368, 0.1635, 0.0005], ["C", 0.1651, 0.6627, 0.0129], ["C", 0.3266, 0.9953, 0.0142], ["C", 0.1669, 0.1664, 0.0136], ["C", 0.3341, 0.4995, 0.0133], ["C", 0.4982, 0.8299, 0.0142], ["C", 0.4989, 0.3316, 0.0138], ["C", 0.6654, 0.6649, 0.0141], ["C", 0.8335, 0.9978, 0.0149], ["C", 0.6649, 0.162, 0.0133], ["C", 0.8313, 0.4961, 0.0149], ["C", 0.9969, 0.8309, 0.0141], ["C", 0.0014, 0.3305, 0.0148], ["Si", 0.1668, 0.6662, 0.0569], ["Si", 0.3313, 0.9988, 0.0574], ["Si", 0.1668, 0.1668, 0.0572], ["Si", 0.3334, 0.5001, 0.0571], ["Si", 0.4993, 0.8322, 0.0574], ["Si", 0.4997, 0.3332, 0.0573], ["Si", 0.6662, 0.6663, 0.0575], ["Si", 0.8334, 0.9996, 0.0578], ["Si", 0.6664, 0.1657, 0.0573], ["Si", 0.8329, 0.4993, 0.0578], ["Si", 0.9996, 0.8331, 0.0574], ["Si", 0.0007, 0.3329, 0.0577], ["C", 0.1667, 0.5, 0.0719], ["C", 0.3333, 0.8333, 0.0719], ["C", 0.1667, 1.0, 0.0719], ["C", 0.3333, 0.3333, 0.0719], ["C", 0.5, 0.6667, 0.0719], ["C", 0.5, 0.1667, 0.0719], ["C", 0.6667, 0.5, 0.0719], ["C", 0.8333, 0.8333, 0.0719], ["C", 0.6667, 1.0, 0.0719], ["C", 0.8333, 0.3333, 0.0719], ["C", 0.0, 0.6667, 0.0719], ["C", 0.0, 0.1667, 0.0719], ["Si", 0.1667, 0.5, 0.1153], ["Si", 0.3333, 0.8333, 0.1153], ["Si", 0.1667, 1.0, 0.1153], ["Si", 0.3333, 0.3333, 0.1153], ["Si", 0.5, 0.6667, 0.1153], ["Si", 0.5, 0.1667, 0.1153], ["Si", 0.6667, 0.5, 0.1153], ["Si", 0.8333, 0.8333, 0.1153], ["Si", 0.6667, 1.0, 0.1153], ["Si", 0.8333, 0.3333, 0.1153], ["Si", 0.0, 0.6667, 0.1153], ["Si", 0.0, 0.1667, 0.1153], ["C", 0.1667, 0.6667, 0.1297], ["C", 0.3333, 0.0, 0.1297], ["C", 0.1667, 0.1667, 0.1297], ["C", 0.3333, 0.5, 0.1297], ["C", 0.5, 0.8333, 0.1297], ["C", 0.5, 0.3333, 0.1297], ["C", 0.6667, 0.6667, 0.1297], ["C", 0.8333, 0.0, 0.1297], ["C", 0.6667, 0.1667, 0.1297], ["C", 0.8333, 0.5, 0.1297], ["C", 0.0, 0.8333, 0.1297], ["C", 0.0, 0.3333, 0.1297], ["Si", 0.1667, 0.6667, 0.173], ["Si", 0.3333, 0.0, 0.173], ["Si", 0.1667, 0.1667, 0.173], ["Si", 0.3333, 0.5, 0.173], ["Si", 0.5, 0.8333, 0.173], ["Si", 0.5, 0.3333, 0.173], ["Si", 0.6667, 0.6667, 0.173], ["Si", 0.8333, 0.0, 0.173], ["Si", 0.6667, 0.1667, 0.173], ["Si", 0.8333, 0.5, 0.173], ["Si", 0.0, 0.8333, 0.173], ["Si", 0.0, 0.3333, 0.173], ["C", 1.0, 0.5, 0.1872], ["C", 0.1667, 0.8333, 0.1872], ["C", 0.0, 0.0, 0.1872], ["C", 0.1667, 0.3333, 0.1872], ["C", 0.3333, 0.6667, 0.1872], ["C", 0.3333, 0.1667, 0.1872], ["C", 0.5, 0.5, 0.1872], ["C", 0.6667, 0.8333, 0.1872], ["C", 0.5, 1.0, 0.1872], ["C", 0.6667, 0.3333, 0.1872], ["C", 0.8333, 0.6667, 0.1872], ["C", 0.8333, 0.1667, 0.1872], ["Si", 1.0, 0.5, 0.2306], ["Si", 0.1667, 0.8333, 0.2306], ["Si", 0.0, 0.0, 0.2306], ["Si", 0.1667, 0.3333, 0.2306], ["Si", 0.3333, 0.6667, 0.2306], ["Si", 0.3333, 0.1667, 0.2306], ["Si", 0.5, 0.5, 0.2306], ["Si", 0.6667, 0.8333, 0.2306], ["Si", 0.5, 1.0, 0.2306], ["Si", 0.6667, 0.3333, 0.2306], ["Si", 0.8333, 0.6667, 0.2306], ["Si", 0.8333, 0.1667, 0.2306], ["C", 0.1667, 0.6667, 0.245], ["C", 0.3333, 0.0, 0.245], ["C", 0.1667, 0.1667, 0.245], ["C", 0.3333, 0.5, 0.245], ["C", 0.5, 0.8333, 0.245], ["C", 0.5, 0.3333, 0.245], ["C", 0.6667, 0.6667, 0.245], ["C", 0.8333, 0.0, 0.245], ["C", 0.6667, 0.1667, 0.245], ["C", 0.8333, 0.5, 0.245], ["C", 0.0, 0.8333, 0.245], ["C", 0.0, 0.3333, 0.245], ["H", 0.1667, 0.6667, 0.2695], ["H", 0.3333, 0.0, 0.2695], ["H", 0.1667, 0.1667, 0.2695], ["H", 0.3333, 0.5, 0.2695], ["H", 0.5, 0.8333, 0.2695], ["H", 0.5, 0.3333, 0.2695], ["H", 0.6667, 0.6667, 0.2695], ["H", 0.8333, 0.0, 0.2695], ["H", 0.6667, 0.1667, 0.2695], ["H", 0.8333, 0.5, 0.2695], ["H", 0.0, 0.8333, 0.2695], ["H", 0.0, 0.3333, 0.2695], ["O", 0.437, 0.1932, 0.7812], ["O", 0.1737, 0.5395, 0.9064], ["Sc", 0.7317, 0.0804, 0.7409], ["Zr", 0.4111, 0.018, 0.7021], ["O", 0.6703, 0.8185, 0.8381], ["Zr", 0.5114, 0.3422, 0.8641], ["O", 0.5059, 0.5018, 0.961], ["O", 0.7624, 0.699, 0.9089], ["O", 0.3405, 0.6778, 0.7959], ["O", 0.9699, 0.5576, 0.8406], ["O", 0.9164, 0.2764, 0.7256], ["O", 0.7017, 0.4488, 0.7183], ["O", 0.1749, 0.0065, 0.7859], ["O", 0.8428, 0.2022, 0.6665], ["Zr", 0.8286, 0.3609, 0.6938], ["O", 0.9781, 0.4708, 0.9633], ["O", 0.6664, 0.8321, 0.6639], ["O", 0.6641, 0.3473, 0.6642], ["O", 0.6333, 0.181, 0.7176], ["O", 0.9385, 0.2475, 0.9055], ["Zr", 0.3605, 0.0568, 0.8175], ["Sc", 0.539, 0.8633, 0.9361], ["O", 0.0555, 0.7622, 0.903], ["Zr", 0.267, 0.1986, 0.7565], ["Zr", 0.0553, 0.176, 0.9279], ["O", 0.5025, 0.9778, 0.81], ["O", 0.9861, 0.5433, 0.7214], ["O", 0.1963, 0.3215, 0.7327], ["Sc", 0.6139, 0.664, 0.875], ["O", 0.2236, 0.8566, 0.8374], ["Zr", 0.6648, 0.5062, 0.9313], ["O", 0.3395, 0.1618, 0.9618], ["O", 0.6341, 0.6924, 0.7134], ["O", 0.4637, 0.9741, 0.9638], ["O", 0.8337, 0.6817, 0.6641], ["Zr", 0.0718, 0.8486, 0.7542], ["Zr", 0.2201, 0.3217, 0.8349], ["O", 0.0964, 0.0438, 0.7307], ["O", 0.7443, 0.9942, 0.7871], ["O", 0.5878, 0.3042, 0.9067], ["Zr", 0.8371, 0.8318, 0.6923], ["O", 0.9439, 0.8288, 0.844], ["Sc", 0.9524, 0.8287, 0.9336], ["Sc", 0.1621, 0.6472, 0.8177], ["O", 0.3121, 0.6231, 0.7226], ["O", 0.4007, 0.1851, 0.7228], ["Zr", 0.036, 0.1866, 0.7031], ["O", 0.277, 0.343, 0.7907], ["Zr", 0.3175, 0.52, 0.7616], ["Zr", 0.1307, 0.9205, 0.8736], ["O", 0.2947, 0.1647, 0.8478], ["O", 0.4858, 0.7109, 0.9038], ["Zr", 0.4508, 0.1156, 0.9307], ["Zr", 0.5101, 0.3712, 0.694], ["Sc", 0.8495, 0.6284, 0.8211], ["O", 0.0288, 0.1316, 0.8285], ["Zr", 0.3353, 0.5081, 0.924], ["O", 0.0015, 0.004, 0.9624], ["Sc", 0.1601, 0.6657, 0.6944], ["O", 0.1588, 0.4693, 0.8438], ["O", 0.8253, 0.6517, 0.9631], ["O", 0.5038, 0.4809, 0.9025], ["O", 0.7558, 0.2542, 0.7741], ["O", 0.7498, 0.4937, 0.7791], ["O", 0.1079, 0.4626, 0.7794], ["O", 0.9939, 0.0068, 0.6667], ["O", 0.1508, 0.3144, 0.6669], ["O", 0.6706, 0.8418, 0.9627], ["O", 0.4972, 0.9837, 0.6648], ["Sc", 0.7014, 0.1669, 0.8172], ["O", 0.688, 0.5322, 0.8515], ["O", 0.6645, 0.3276, 0.9622], ["O", 0.8817, 0.4682, 0.9087], ["O", 0.5226, 0.9142, 0.7238], ["O", 0.9996, 0.5074, 0.6645], ["O", 0.2225, 0.3098, 0.9027], ["O", 0.8564, 0.169, 0.9631], ["O", 0.0421, 0.6754, 0.7828], ["O", 0.2304, 0.8564, 0.7258], ["O", 0.4788, 0.4308, 0.7428], ["O", 0.5474, 0.6701, 0.7721], ["O", 0.1308, 0.8069, 0.9611], ["Zr", 0.8811, 0.9404, 0.8171], ["Zr", 0.9849, 0.4191, 0.8715], ["O", 0.0307, 0.0014, 0.9028], ["O", 0.4916, 0.5014, 0.6646], ["O", 0.3717, 0.1776, 0.6665], ["O", 0.4229, 0.4619, 0.8484], ["Zr", 0.5502, 0.8187, 0.8025], ["Sc", 0.6019, 0.2985, 0.7545], ["Sc", 0.0862, 0.627, 0.9321], ["O", 0.8352, 0.0042, 0.7157], ["O", 0.3414, 0.6667, 0.9597], ["O", 0.6252, 0.0772, 0.9194], ["O", 0.323, 0.0173, 0.8975], ["Zr", 0.9417, 0.4598, 0.7632], ["O", 0.8436, 0.2505, 0.8484], ["O", 0.3301, 0.6739, 0.6647], ["O", 0.1853, 0.833, 0.6666], ["Zr", 0.6946, 0.623, 0.7528], ["Zr", 0.4969, 0.7524, 0.6972], ["Zr", 0.7967, 0.273, 0.932], ["O", 0.8898, 0.748, 0.7284], ["O", 0.1789, 0.3404, 0.961], ["O", 0.8512, 0.782, 0.7855], ["O", 0.5604, 0.2185, 0.8366]]}, "definitions": "The barrier for holes is the channel's valence edge less the insulator's, and that for electrons is the insulator's conduction edge less the channel's. By our own rule, the glass's valence edge passes over one filled level for every 20 anions, which in oxides usually puts it 0.2 to 0.7 eV under the highest, and with nitrogen can put it further. Its conduction edge passes over up to as many empty levels that are spread over fewer than ten atoms.", "run_times": ["r²SCAN and HSE06 on the channel's crystal (8 atoms): 8 s on 16 vCPUs (Intel Xeon).", "melt, quench and vibrations of the glass with PET-MAD, 6 runs (97 atoms): 780 to 2,124 s each on 4 vCPUs (AMD EPYC, Intel Xeon).", "r²SCAN relaxation of the glass in the DFT code, 6 runs (97 atoms): 97 to 454 s each on 16 vCPUs (Intel Xeon).", "levels of the glass in the DFT code, once with HSE06 and twice with dielectric-dependent PBE0, 6 runs (97 atoms): 196 to 343 s each on 16 vCPUs (AMD EPYC, Intel Xeon).", "melt and quench of the insulator on the channel with PET-MAD, 10 runs (274 atoms): 585 to 1,461 s each on 16 vCPUs (AMD EPYC, Intel Xeon).", "r²SCAN relaxation of the stack in the DFT code, 10 runs (370 atoms): 207 to 646 s each on 16 vCPUs (AMD EPYC, Intel Xeon)."]}